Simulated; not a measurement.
{"formula": "Cs2La2PaSe6", "space_group": "C2/m", "property": "magnetic ordering temperature, exchange couplings and magnons", "method": {"name": "r²SCAN+rVV10 fit to collinear orders' energies, with a classical Monte Carlo", "program": "The DFT code and UppASD 6.0.2", "known_error": "Our tests had too few crystals with such spins to give its error."}, "notes": ["These values belong to the calculated collinear order, which may well not be the real one, and another order would have others.", "The couplings are from the energies of collinear orders, with the relaxed crystal held. 10 runs were made, in cells of up to 22 atoms. The k-meshes have 24 to 32 points.", "The Curie–Weiss temperature is much rougher than an ordering temperature, and can have the wrong sign where couplings compete.", "With the same couplings, quantum spins S would have mean-field and Curie–Weiss temperatures (S + 1)/S times as large as these classical ones.", "The remaining notes are on the crystal's structure and ground state.", "Few compounds of Pa have been made, so a missing competing phase is likelier than usual.", "A partly filled 5f shell has several states in r²SCAN, and a calculation can end in one that is up to 0.1 eV per atom above the lowest, with another gap and another ranking of the magnetic orders.", "r²SCAN puts the filled 5f levels of protactinium too high and the empty ones too low, so the real gap may be much wider than r²SCAN's.", "With spin–orbit coupling a gap in r²SCAN+rVV10 is usually too narrow, so it needn't be nearer the real one than the gap without.", "r²SCAN+rVV10 can choose the wrong magnetic order, or give one to a crystal that really has none."], "caution": "Some of these results are doubtful; see the notes after them.", "structure": {"cell": {"a": 7.567, "b": 13.028, "c": 8.811, "beta": 106.94}, "sites": [["Cs", "4g", 0, 0.1705, 0], ["La", "4h", 0, 0.3339, 0.5], ["Pa", "2c", 0, 0, 0.5], ["Se", "4i", 0.2537, 0, 0.3126], ["Se", "8j", 0.2231, 0.1601, 0.6873]], "relaxed_in": "r²SCAN+rVV10", "starting_structure": "a calculated one from the Alexandria database"}, "values": {"curie_temperature_K": null}, "ground_state": {"method": "r²SCAN+rVV10", "program": "dft", "energy_above_hull_meV_per_atom": 23, "magnetic_order": "ferromagnetic", "kind_of_order_is_decided_in_this_method": false}, "notes_on_the_results": {"notes": ["Because of the f moments of Pa, none of the figures below is given as a value.", "They are fitted to E = −Σ J e·e over pairs of unit vectors, so a positive J favours parallel spins. There are 3 couplings, out to 8.8 Å, which take in those of longer bonds. The fit misses the energies by 0.00 meV per spin, where those energies span 1.5 meV per spin. The spins are Pa 1.0 μB, by the orders' net moments. Spin–orbit coupling is left out, and the functional describes the f moments of Pa badly, so what follows may be far from the truth.", "The chief couplings in meV, each with the first atom's number of such neighbours: Pa–Pa +0.36 (4 at 7.53 Å), +0.28 (2 at 7.57 Å), +0.01 (2 at 8.81 Å).", "All of one atom's couplings add up to: Pa +2.03 meV.", "In the model this order is stable against every small turn, so no spiral, canting or other order lies lower.", "In a classical Monte Carlo (UppASD) it orders at 4.5 K, against 7.9 K in mean field. The Curie–Weiss temperature is +7.9 K for these classical spins.", "Magnons, by UppASD's linear spin-wave theory without anisotropy: their band is 6.1 meV wide, and the stiffness D of ħω = Dq² is 17 meV Å², the geometric mean of three principal values that run from 1.5 to 62. That is an exchange stiffness A of 0.02 pJ/m.", "The remaining notes are on the crystal's structure and ground state.", "The ground state's moments on protactinium are the spins alone, without the orbital moments that spin–orbit coupling brings. The real moments on protactinium, and their order, may be quite different, or they may vanish.", "The magnetic order is undecided, since the lowest states are too close to rank with confidence. The spins lie 7.5 Å or more apart and hardly couple, so they would be paramagnetic at all but the lowest temperatures."]}, "run_times": {"this_property": ["r²SCAN+rVV10 single point, 10 runs (22 atoms, spin-polarised): from 14 s (24 k-points) to 33 s (32 k-points) on 16 vCPUs, summing to 4.0 min.", "UppASD, classical Heisenberg Monte Carlo temperature scan with the model's ground state and spin waves (1 spin and 4 couplings per cell, supercells of some thousands of spins): 24 s on 16 vCPUs (AMD EPYC).", "Together these used 70 vCPU-minutes."]}}